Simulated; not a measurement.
{"formula": "La4ZnGe3", "space_group": "Pmm2", "property": "a calculation that gave no result", "of": {"calculation": "magnetocrystalline anisotropy", "settings": {"functional": "r2SCAN", "self-consistent": false}}, "method": {"name": "magnetocrystalline anisotropy, for the crystal as relaxed in r²SCAN", "program": "dft"}, "notes": ["The remaining notes are on the crystal's structure and ground state.", "r²SCAN can give a metal moments that are too large, or that the real one lacks, and can choose the wrong order."], "structure": {"cell": {"a": 4.183, "b": 4.522, "c": 11.555}, "sites": [["La", "1a", 0, 0, 0], ["La", "1b", 0, 0.5, 0.496], ["La", "1c", 0.5, 0, 0.2806], ["La", "1d", 0.5, 0.5, 0.7816], ["Zn", "1a", 0, 0, 0.7048], ["Ge", "1b", 0, 0.5, 0.2135], ["Ge", "1c", 0.5, 0, 0.5679], ["Ge", "1d", 0.5, 0.5, 0.067]], "relaxed_in": "r²SCAN", "starting_structure": "a calculated one from the Alexandria database"}, "ground_state": {"method": "r²SCAN", "program": "dft", "energy_above_hull_meV_per_atom": 89, "magnetic_order": "ferromagnetic"}, "notes_on_the_results": {"notes": ["The anisotropy is not settled, since the spins' response to spin–orbit coupling could not be solved."]}, "run_times": {"this_calculation": ["r²SCAN single point with force-theorem magnetic anisotropy, stopped by an error (8 atoms, 216 k-points, spin-polarised): 97 s on 16 vCPUs (AMD EPYC)."]}}